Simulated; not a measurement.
{"formula": "TaRuSe4", "space_group": "Pmn2_1", "property": "Mössbauer parameters", "of": {"nucleus": "99Ru"}, "method": {"name": "r²SCAN+rVV10", "program": "dft", "known_error": "In our tests its isomer shifts missed 11 measured ones by 0.06 mm/s on average, of a range of 1.9."}, "notes": ["The parameters are for atoms at rest. Velocities are for the γ ray of 89.4 keV. The coupling is eQVzz, for the excited level's tabulated quadrupole moment Q of +231 mb (Stone, IAEA, INDC(NDS)-0833, 2021). A site's number counts its element's sites in the structure's order.", "The hyperfine field rests on the calculated magnetic order, leaves out its orbital and dipolar parts, which can be as large, and isn't given as a value. In our tests on two oxides, with parallel spins, it was 0.9 and 2.9 times the measured one.", "The isomer shift is against Ru metal, from the density at the nucleus by a straight line that is fitted to the measured shifts of 11 sites. Four of those are complex ions, which we calculated in salts of our own choice. We haven't compared this nucleus's calculated couplings with measured ones.", "Spin–orbit coupling is left out, which can move the gradients at and beside Ta. In our tests it moved some heavy elements' by next to nothing, and Bi's in Bi₂Se₃ by over half.", "The gradients are those of the magnetic state, whose order, uneven filling of the orbitals or slight distortion can give a site a gradient or an asymmetry that the structure's symmetry forbids.", "The gradient at Ru depends on how its open d shell is filled, which spin–orbit coupling, left out here, can change. In our tests on four salts of Fe with nearly degenerate d orbitals, the splittings were mostly 1.6 to 3 times too large.", "The remaining notes are on the crystal's structure and ground state.", "The magnetic orders were compared without spin–orbit coupling, which is strong on Ru, and can change which is lowest.", "r²SCAN+rVV10 can give a metal moments that are too large, or that the real one lacks, and can choose the wrong order."], "caution": "The crystal's structure or ground state is in some doubt; see the notes after the results.", "values": {"sites": {"Ru1": {"isomer_shift_mm_per_s": -0.43, "quadrupole_coupling_mm_per_s": -0.69, "Vzz_1e21_V_per_m2": -8.89, "asymmetry": 0.57, "Vzz_axis": "towards a neighbouring Se", "contact_hyperfine_field_T": null}, "Ru2": {"isomer_shift_mm_per_s": -0.43, "quadrupole_coupling_mm_per_s": -0.67, "Vzz_1e21_V_per_m2": -8.66, "asymmetry": 0.57, "Vzz_axis": "towards a neighbouring Se", "contact_hyperfine_field_T": null}}, "mean_isomer_shift_mm_per_s": -0.43}, "structure": {"cell": {"a": 3.462, "b": 11.839, "c": 12.611}, "sites": [["Ru", "2a", 0, 0.0384, 0], ["Ru", "2a", 0, 0.2494, 0.4892], ["Ta", "2a", 0, 0.5517, 0.9972], ["Ta", "2a", 0, 0.7623, 0.4937], ["Se", "2a", 0, 0.0637, 0.3899], ["Se", "2a", 0, 0.184, 0.8546], ["Se", "2a", 0, 0.3504, 0.1074], ["Se", "2a", 0, 0.3939, 0.6361], ["Se", "2a", 0, 0.5609, 0.3848], ["Se", "2a", 0, 0.6951, 0.8541], ["Se", "2a", 0, 0.8529, 0.0991], ["Se", "2a", 0, 0.9072, 0.6354]], "relaxed_in": "r²SCAN+rVV10", "starting_structure": "a guess, made by putting other elements into another crystal's structure, and relaxing or resizing it with learned potentials"}, "ground_state": {"method": "r²SCAN+rVV10", "program": "dft", "energy_above_hull_meV_per_atom": 27, "magnetic_order": "ferrimagnetic", "kind_of_order_is_decided_in_this_method": false}, "notes_on_the_results": {"notes": ["At Ru1 the calculation gives a contact hyperfine field of size 3.0 T.", "At Ru2 the calculation gives a contact hyperfine field of size 2.8 T.", "By Löwdin's projections, Ru1's d orbitals hold 7.15 electrons, and dxy + dx²−y² − (dxz + dyz)/2 − dz² is −0.23, with z along the axis of Vzz; Ru2's d orbitals hold 7.15 electrons, and dxy + dx²−y² − (dxz + dyz)/2 − dz² is −0.23, with z along the axis of Vzz. These counts move charge from anions to cations, so they compare only between sites with like neighbours, and to about 0.03 electron. A positive imbalance makes Vzz more positive, but uneven p orbitals, which aren't counted, often outweigh it.", "The remaining notes are on the crystal's structure and ground state.", "The magnetic order is undecided, since the lowest states are too close to rank with confidence. Its opposed Ru moments are equal, as in an antiferromagnet, and it counts as ferrimagnetic only because no symmetry relates their sites.", "Spin–orbit coupling takes the ground state's density of states at the Fermi level from 0.23 to 0.15 per eV per atom."]}, "run_times": {"this_property": ["r²SCAN+rVV10 single point with electric field gradients, 2 runs (24 atoms, spin-polarised): 3.2 min (180 k-points) and 6.8 min (384 k-points) on 16 vCPUs (AMD EPYC).", "r²SCAN+rVV10 single point (24 atoms, 180 k-points, spin-polarised): 3.6 min on 16 vCPUs (AMD EPYC).", "Together these used 3.6 vCPU-hours."]}}